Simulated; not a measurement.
{"formula": "Y6PdBr10", "space_group": "P-1", "property": "point defect", "of": {"defect": "Cl on Br's site", "site": ["Br", "2i", 0.373, 0.4702, 0.2781]}, "method": {"name": "r²SCAN+rVV10 supercell at one k-point, searched from several starting structures in PBEsol, corrected for its size, and set against HSE06's band edges", "program": "VASP 6.6.1, with our DFT code for the band edges and the permittivity, and pydefect 0.10.1 for the correction"}, "notes": ["An electron that might trap itself beside it wasn't sought. Only the nearest neighbours are listed, so longer bonds may be left out."], "caution": "Some of these results are doubtful; see the notes after them.", "structure": {"cell": {"a": 7.213, "b": 9.058, "c": 9.062, "alpha": 108.76, "beta": 97.17, "gamma": 106.13}, "sites": [["Y", "2i", 0.0227, 0.6912, 0.9009], ["Y", "2i", 0.1254, 0.0423, 0.7455], ["Y", "2i", 0.3742, 0.1437, 0.1847], ["Pd", "1a", 0, 0, 0], ["Br", "2i", 0.0898, 0.371, 0.8206], ["Br", "2i", 0.2016, 0.7288, 0.637], ["Br", "2i", 0.2673, 0.084, 0.4645], ["Br", "2i", 0.373, 0.4702, 0.2781], ["Br", "2i", 0.4479, 0.8182, 0.0881]], "relaxed_in": "r²SCAN+rVV10", "starting_structure": "a calculated one from the Materials Project"}, "values": {"stable_charges": null, "transition_levels": null, "formation_energy_with_fermi_level_at_valence_band_top_eV": null, "formation_energy_with_fermi_level_in_mid_gap_eV": null}, "ground_state": {"method": "r²SCAN+rVV10", "program": "our DFT code", "energy_above_hull_meV_per_atom": 14, "magnetic_order": "none"}, "notes_on_the_results": {"notes": ["Charges from +2 to −2 were calculated, in a supercell of 51 atoms whose images lie 10.6 Å apart. There, at one mean-value k-point, away from Γ, VASP relaxed 17 defect structures with PBEsol, and then, with r²SCAN+rVV10, the best at each charge that the defect held. A relaxation stops, often at its first step in the second functional, once it is predicted to gain under 4 meV more in the first or 8 meV in the second, and that gain is counted. One that runs out of steps may have up to 50 meV left. The size correction (after Kumagai and Oba) uses a static permittivity of 8.7 to 12.5 by axis. Of three sites it is on the one that is lowest at a charge of 0, by 0.03 and 0.03 eV in PBEsol. Its other charges were started only there, and on another site its levels may differ. Of the five sites that Br has, only three were calculated.", "The band edges are HSE06's, by our DFT code, 0.7 eV apart. Aligned by the mean electrostatic potential, HSE06's valence-band top lies 0.10 eV below r²SCAN+rVV10's, and its conduction-band bottom 0.17 eV above r²SCAN+rVV10's, whose gap is 0.45 eV with the supercell's settings. Unless it is said below, a deep level stays put while those edges move, so its depth changes by that edge's shift.", "The defect's levels aren't settled, since the search for a trapped hole found only one that has at most a quarter of its orbital on any one atom, and whose depth this method can't give.", "What follows is what came out all the same, and none of it is settled. The states that are counted give no level in the gap.", "At a charge of 0, it has 2 Y at 2.66 Å, where Br had 2 Y at 2.81 Å.", "Formation energy, not settled: 0.10 eV with the Fermi level in mid-gap (0.10 eV at the valence-band top and 0.10 eV at the conduction-band bottom), under the conditions of growth that favour the defect most, with chemical potentials, counted from the elements at 0 K, of −3.51 eV for Cl and −2.74 eV for Br, in equilibrium with solid YBr₂ (structure by analogy), solid Y₂Br₅ (structure by analogy) and solid Y₂BrCl₂ from OQMD. These energies put the crystal 14 meV per atom above its competing phases of other formulas, which is within the functional's error, so it is taken as level with them, which narrows the chemical potentials' range or fixes them.", "These further numbers aren't settled. At a charge of +1 the search for a trapped hole found one that is bound by 0.02 eV, but only 17% of it lies on its leading atom. The distortion that traps the hole costs 0.20 eV, so that its light would peak at 0.49 eV.", "The remaining notes are on the crystal's structure and ground state.", "In r²SCAN+rVV10, a gap as narrow as this crystal's is often half the real one, or less."], "on_the_method": {"known_error": "This sort of defect wasn't checked systematically, but donors' levels deeper than 0.1 eV were 0.4 eV from measured ones on average, and anion vacancies' 0.6 eV; formation energies were 0.5 eV off for Schottky and Frenkel pairs, nearly all in halides, and a like calculation of neutral oxygen vacancies was 0.8 eV off."}}, "run_times": {"this_property": ["Our DFT code, r²SCAN single point, 2 runs (17 atoms): 11 s (36 k-points) and 14 s (80 k-points) on 16 vCPUs (AMD EPYC).", "Our DFT code, r²SCAN single point with band energies, 3 runs (17 atoms, 48 k-points): from 14 s (bands at 15 k-points) to 25 s (bands at 155 k-points) on 16 vCPUs (AMD EPYC), summing to 56 s.", "Our DFT code, HSE06 single point with band energies (17 atoms, 18 k-points, bands at 5 k-points): 2.4 min on 32 vCPUs (Intel Xeon).", "Our DFT code, HSE06 single point (17 atoms, 18 k-points): 68 s on 32 vCPUs (Intel Xeon).", "Our DFT code, r²SCAN single point with band energies (17 atoms, 36 k-points, bands at 4 k-points): 5 s on 16 vCPUs (AMD EPYC).", "Our DFT code, r²SCAN DFPT Γ-point phonons, permittivity and Born charges with their ground state (17 atoms, 80 k-points, 150-point k-mesh for the density and further k-points of its own for the field's response): 16 min on 16 vCPUs (Intel Xeon).", "pydefect, finite-size charge corrections, 20 runs: 2 to 5 s each on 4 vCPUs (AMD EPYC), summing to 66 s.", "Its runs, timed or not, include those on the perfect crystal, and any on an element, but not those behind its hull of competing phases."]}}